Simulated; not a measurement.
{"formula": "Sr2Ni(PO4)2", "space_group": "P2_1/c", "property": "Bader charges", "method": {"name": "r²SCAN+U (U = 2.4 eV on Ni), with Bader's analysis of the density", "program": "our DFT code", "known_error": "In our tests on over 100 crystals, our DFT code's and VASP's mean charges of an element differed by 0.01 e in the median, and by about 0.3 e at most, in perchlorates, where our DFT code's match a calculation with all the electrons."}, "notes": ["A Bader charge is not an oxidation state: in a salt it's usually smaller, and in an alloy it also counts how the atoms share the space.", "Our own script averages the atoms' charges, and gives any maximum of the density on a bond between two like atoms of a non-metal or metalloid to those atoms.", "The remaining notes are on the crystal's structure and ground state.", "In our tests on oxides of divalent Mn or Ni, the gap in r²SCAN with a U was mostly too narrow, by up to 1.8 eV.", "r²SCAN+U can choose the wrong magnetic order, or give one to a crystal that really has none."], "caution": "The crystal's structure or ground state is in some doubt; see the notes after the results.", "values": {"mean_charges_e": {"Sr": 1.69, "Ni": 1.4, "P": 3.86, "O": -1.56}, "mean_basin_volumes_Å3": {"Sr": 17.1, "Ni": 9.4, "P": 2.8, "O": 15.5}}, "structure": {"cell": {"a": 11.69, "b": 9.978, "c": 9.029, "beta": 97.47}, "sites": [["Sr", "4e", 0.153, 0.1495, 0.6662], ["Sr", "4e", 0.189, 0.727, 0.3382], ["Sr", "4e", 0.494, 0.6155, 0.6957], ["Ni", "2a", 0, 0, 0], ["Ni", "4e", 0.3244, 0.1094, 0.3739], ["P", "4e", 0.043, 0.0678, 0.2889], ["P", "4e", 0.2873, 0.0739, 0.9911], ["P", "4e", 0.374, 0.6011, 0.0625], ["O", "4e", 0.0215, 0.1558, 0.1428], ["O", "4e", 0.0562, 0.5767, 0.7298], ["O", "4e", 0.0633, 0.5824, 0.1308], ["O", "4e", 0.1515, 0.1172, 0.3873], ["O", "4e", 0.1651, 0.0203, 0.9343], ["O", "4e", 0.2948, 0.7073, 0.1155], ["O", "4e", 0.296, 0.1296, 0.1494], ["O", "4e", 0.3152, 0.1882, 0.8846], ["O", "4e", 0.3441, 0.045, 0.6025], ["O", "4e", 0.3572, 0.6019, 0.8883], ["O", "4e", 0.3737, 0.5384, 0.4701], ["O", "4e", 0.4985, 0.6321, 0.1322]], "relaxed_in": "r²SCAN+U (U = 2.4 eV on Ni)", "starting_structure": "a measured one from the Crystallography Open Database"}, "ground_state": {"method": "r²SCAN+U", "program": "our DFT code", "energy_above_hull_meV_per_atom": 0, "magnetic_order": "ferrimagnetic", "kind_of_order_is_decided_in_this_method": false}, "notes_on_the_results": {"notes": ["The remaining notes are on the crystal's structure and ground state.", "The magnetic order is undecided, since the lowest states are too close to rank with confidence.", "The gap depends on the order: in r²SCAN+U and on the same k-points, another state, with opposed spins and no net moment, has a gap that is 0.06 eV wider."]}, "run_times": {"this_property": ["Our DFT code, r²SCAN+U single point with Bader charges (78 atoms, 40 k-points, spin-polarised): 5.3 min on 16 vCPUs (AMD EPYC)."]}}